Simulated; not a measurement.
{"formula": "LaAuZn2", "space_group": "Cmcm", "property": "Bader charges", "method": {"name": "r²SCAN, with Bader's analysis of the density", "program": "our DFT code", "known_error": "In our tests on over 100 crystals, our DFT code's and VASP's mean charges of an element differed by 0.01 e in the median, and by about 0.3 e at most, in perchlorates, where our DFT code's match a calculation with all the electrons."}, "notes": ["A Bader charge is not an oxidation state: in a salt it's usually smaller, and in an alloy it also counts how the atoms share the space.", "Our own script averages the atoms' charges, and gives any maximum of the density on a bond between two like atoms of a non-metal or metalloid to those atoms.", "Electrons between the atoms, as in an electride, count as an atom's unless the density has a maximum there.", "The values leave out spin–orbit coupling."], "structure": {"cell": {"a": 4.679, "b": 10.236, "c": 6.861}, "sites": [["La", "4c", 0, 0.0947, 0.25], ["Au", "4c", 0, 0.797, 0.25], ["Zn", "8f", 0, 0.3785, 0.0638]], "relaxed_in": "r²SCAN", "starting_structure": "a calculated one from the Alexandria database"}, "values": {"mean_charges_e": {"La": 1.48, "Au": -1.24, "Zn": -0.12}, "mean_basin_volumes_Å3": {"La": 22.0, "Au": 25.8, "Zn": 17.2}}, "ground_state": {"method": "r²SCAN", "program": "our DFT code", "energy_above_hull_meV_per_atom": 19, "magnetic_order": "none"}, "run_times": {"this_property": ["Our DFT code, r²SCAN single point with Bader charges (8 atoms, 576 k-points): 33 s on 4 vCPUs (AMD EPYC)."]}}